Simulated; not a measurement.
{"formula": "AgCuSnTe3", "space_group": "P2_1/m", "property": "lattice thermal conductivity", "of": {"temperature_K": 300}, "method": {"name": "harmonic phonons by finite displacements in r²SCAN+rVV10", "program": "Our DFT code for the forces and phonopy 4.13 for the interpolation, with our own scripts for the force constants and sums", "known_error": "In our tests of r²SCAN, 11 of 136 crystals with a measured structure had an imaginary mode, and in 7 crystals whose lowest mode was at 20i to 73i cm⁻¹, VASP's lay within 9 cm⁻¹ of it."}, "notes": ["The electrons are smeared by 0.15 eV, which weakens any anomaly that comes from the Fermi surface.", "In a metal an imaginary mode can depend on the functional: in our test on a compound without moments, one of about 70i cm⁻¹ in r²SCAN was a real 75 in PBEsol.", "The k-points can move a metal's low modes far: in our tests a denser mesh raised one by half in one metal, and made a large imaginary one real in another.", "The values leave out spin–orbit coupling."], "structure": {"cell": {"a": 8.3, "b": 4.295, "c": 8.791, "beta": 85.86}, "sites": [["Ag", "2e", 0.1413, 0.25, 0.3345], ["Cu", "2e", 0.5786, 0.25, 0.9912], ["Sn", "2e", 0.6427, 0.25, 0.3208], ["Te", "2e", 0.0969, 0.25, 0.6611], ["Te", "2e", 0.2484, 0.25, 1.0138], ["Te", "2e", 0.6167, 0.25, 0.6632]], "relaxed_in": "r²SCAN+rVV10", "starting_structure": "a calculated one from the Alexandria database"}, "values": {"conductivity_W_per_m_K": null}, "ground_state": {"method": "r²SCAN+rVV10", "program": "our DFT code", "energy_above_hull_meV_per_atom": 84, "magnetic_order": "none"}, "notes_on_the_results": {"notes": ["No conductivity was calculated, since the Boltzmann equation needs every phonon to be real.", "There are imaginary modes at 3 of the 8 wavevectors that were calculated. The lowest calculated mode is 12i cm⁻¹ at Γ. It has 64% of its kinetic energy on Te, 15% on Sn and 13% on Cu. Te moves furthest. So the crystal, as calculated, would probably distort at 0 K, unless zero-point motion prevents it. Heat can make such a structure stable, which harmonic phonons can't show."]}, "run_times": {"this_property": ["Our DFT code, r²SCAN+rVV10 single point, 146 runs: from 21 s (12 atoms, 192 k-points) to 6.4 min (24 atoms, 240 k-points) on 16 vCPUs, summing to 4.5 h.", "phonopy, phonon spectrum and thermal properties from given force constants (12 atoms): 2 s on 4 vCPUs (AMD EPYC).", "phonopy, phonon density of states from given force constants (12 atoms): 2 s on 4 vCPUs (AMD EPYC).", "Together these used 71 vCPU-hours."]}}